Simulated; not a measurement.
{"formula": "PuSe2Br2", "space_group": "P-1", "property": "orbital make-up of the electronic states", "method": {"name": "r²SCAN+rVV10, with Löwdin's projections of the states", "program": "our DFT code", "known_error": "In our tests on 61 crystals, our DFT code and VASP agreed within 0.05 eV on a centre and 1 point on a share nine times in ten, but another choice of orbitals often changes a share by 10 to 60% of itself, and typically moves a centre by 0.1 eV, or by 0.3 for an early metal's d and 0.7 for a metal's p."}, "notes": ["Our DFT code projects the states on free atoms' orbitals, made orthogonal by Löwdin's method, and our own script averages over energy, so counts and shares are approximate.", "A shell's centre is the mean energy of the middle 80% of its filled states, over all its element's atoms, and its marks are the means around their 10% and 90% points. Its count includes its share of the bonds, so a formally empty shell has one too.", "Energies are from the valence-band top, and states are counted down to −12 eV, or −17 for Pu 6d, Se 4p and Br 4p. A shell may have gaps between its marks, so its centre is a mean and needn't be a level. Weight in a distant band can pull a mark far out, and the centre too.", "In reality the 5f states of Pu are much changed by spin–orbit coupling and by correlation, which are left out, so their figures are only a rough guide.", "The shares of the highest filled and the lowest empty state are means over any states that are degenerate with them. Those within 0.3 eV can differ, since a flatter band nearby can outweigh that state.", "The rest of the states lies in shells that aren't named, such as most elements' outer s, or in no orbital, as between the atoms. Most metals' empty p shells aren't projected on, so their neighbours' counts and shares take in part of that weight.", "The d shell of Pu is wide enough to take in part of the neighbours' states, so its weight in the filled states can be too high.", "These states are calculated without spin–orbit coupling, which would split Br 4p and Se 4p.", "The remaining notes are on the crystal's structure and ground state.", "A partly filled 5f shell has several states in r²SCAN, and a calculation can end in one that is up to 0.1 eV per atom above the lowest, with another gap and another ranking of the magnetic orders.", "r²SCAN puts the filled 5f levels of plutonium too high and the empty ones too low, so the real gap may be much wider than r²SCAN's, as it was by 1.5 to 2 eV in our tests of three dioxides.", "r²SCAN+rVV10 can choose the wrong magnetic order, or give one to a crystal that really has none."], "caution": "The crystal's structure or ground state is in some doubt; see the notes after the results.", "structure": {"cell": {"a": 7.183, "b": 7.445, "c": 7.377, "alpha": 65.9, "beta": 68.05, "gamma": 61.13}, "sites": [["Pu", "2i", 0.1469, 0.201, 0.0018], ["Se", "2i", 0.0769, 0.595, 0.6701], ["Se", "2i", 0.2405, 0.4575, 0.1424], ["Br", "2i", 0.187, 0.969, 0.7506], ["Br", "2i", 0.4209, 0.824, 0.2502]], "relaxed_in": "r²SCAN+rVV10", "starting_structure": "a calculated one from the Open Quantum Materials Database"}, "values": {"filled_shells": {"Pu 6d": {"electrons_per_atom": 2.3, "centre_eV": null, "lower_mark_eV": null, "upper_mark_eV": -1.0}, "Pu 5f": {"electrons_per_atom": 5.1, "centre_eV": -1.32, "lower_mark_eV": -2.5, "upper_mark_eV": -0.4}, "Se 4p": {"electrons_per_atom": 4.1, "centre_eV": -2.35, "lower_mark_eV": -4.6, "upper_mark_eV": -0.4}, "Br 4p": {"electrons_per_atom": 5.2, "centre_eV": -2.59, "lower_mark_eV": -3.9, "upper_mark_eV": -1.4}}, "shares_within_0.3_eV_of_the_valence_band_top_percent": {"Se 4p": 56, "Pu 5f": 34, "Br 4p": 4, "Pu 6d": 3, "the rest": 1}, "shares_within_0.3_eV_of_the_conduction_band_bottom_percent": {"Pu 5f": 84, "Se 4p": 7, "Br 4p": 5, "Pu 6d": 3, "the rest": 1}, "shares_of_the_highest_filled_state_percent": {"Se 4p": 73, "Pu 5f": 17, "Br 4p": 5, "Pu 6d": 4, "the rest": 1}, "shares_of_the_lowest_empty_state_percent": {"Pu 5f": 97, "Br 4p": 1, "Pu 6d": 1, "Se 4p": 1}}, "ground_state": {"method": "r²SCAN+rVV10", "program": "our DFT code", "energy_above_hull_meV_per_atom": 44, "magnetic_order": "antiferromagnetic"}, "notes_on_the_results": {"notes": ["Part of Pu 6d lies far down, among the s bands, which pull its lower mark down to −14.5 eV, and can pull its centre too, which comes out at −4.90 eV, so neither is given as a value.", "The remaining notes are on the crystal's structure and ground state.", "The ground state's moments on plutonium are the spins alone, without the orbital moments that spin–orbit coupling brings. The real moments on plutonium, and their order, may be quite different, or they may vanish."]}, "run_times": {"this_property": ["Our DFT code, r²SCAN+rVV10 single point with density of states (20 atoms, 75 k-points, 405-point k-mesh for the density of states, spin-polarised): 5.4 min on 16 vCPUs (Intel Xeon)."]}}